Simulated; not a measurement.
{"formula": "LaCo3Cr4O12", "space_group": "Im-3", "property": "phonon spectrum", "method": {"name": "harmonic phonons by finite displacements in r²SCAN+U", "program": "The DFT code for the forces and phonopy 4.13 for the interpolation, with our own scripts for the force constants and sums", "known_error": "In our tests of r²SCAN on magnetic insulators, mostly with a U, the highest optical frequency at Γ, without any longitudinal shift, was typically 1% from the measured one and at worst 35% (17 crystals), and the entropy, which lacks the spins' part, up to 22% too low (4)."}, "notes": ["The force constants are from frozen waves at 3 distinct wavevectors, on a superlattice that is at least 12 Å across.", "Its magnetic state has less symmetry than its space group, as has any distortion that comes with it, which can split modes, and where it makes two kinds of one named point, the softer is listed.", "The LO–TO splitting is from Born charges and ε∞ found by perturbation theory with PBEsol+U, on the crystal as relaxed in PBEsol+U, with a U of 3.32 eV on Co and 2.8 eV on Cr, so the longitudinal modes and the highest frequency are less sure than the rest.", "The optical frequencies at Γ are without the shift of the longitudinal modes.", "The sums over the modes are given whether or not the crystal survives to each temperature, and leave out anharmonicity, thermal expansion and the spins' part.", "An instability between the calculated wavevectors could be missed, as could a weak one to a uniform strain.", "The Debye temperature is that of a Debye spectrum with the same mean frequency, and can lie far from the usual one, which rests on the sound waves.", "The dispersion's lines are in the reciprocal axes of the conventional cell, and run from Γ up to the wave that doubles the primitive cell. A point with * is interpolated, which is least sure for the lowest branches, and can make a real mode imaginary. At ζ = 0 the longitudinal modes have their shift for that direction.", "The remaining notes are on the crystal's structure and ground state.", "In our tests on oxides, the gap in r²SCAN with a U missed measured ones by 0.5 eV on average, and was about as often too wide as too narrow.", "r²SCAN+U can choose the wrong magnetic order, or give one to a crystal that really has none."], "values": {"has_imaginary_modes": false, "highest_frequency_cm-1": 676, "optical_frequencies_at_gamma_cm-1": [139, 139, 139, 181, 181, 181, 197, 197, 197, 209, 209, 209, 240, 240, 260, 275, 275, 275, 331, 331, 331, 345, 345, 345, 364, 364, 408, 408, 408, 425, 425, 425, 479, 497, 497, 497, 519, 552, 552, 552, 560, 560, 562, 569, 569, 569, 578, 578, 578, 595, 595, 608, 608, 608, 635, 635, 635], "highest_longitudinal_frequency_at_gamma_cm-1": 658, "frequencies_at_zone_boundary_cm-1": {"N": [99, 109, 143, 150, 154, 162, 163, 169, 186, 187, 198, 199, 220, 225, 236, 272, 275, 275, 277, 278, 287, 305, 309, 313, 328, 334, 349, 375, 383, 383, 387, 395, 403, 407, 426, 477, 502, 510, 511, 527, 534, 546, 546, 550, 556, 560, 569, 571, 572, 573, 578, 583, 592, 599, 599, 602, 652, 657, 668, 668], "H": [139, 139, 139, 142, 142, 142, 191, 191, 191, 208, 208, 208, 211, 211, 211, 230, 230, 230, 297, 297, 297, 324, 324, 324, 330, 330, 330, 358, 358, 358, 383, 383, 383, 435, 435, 504, 514, 514, 514, 525, 525, 525, 550, 550, 550, 555, 555, 555, 564, 572, 572, 586, 586, 586, 608, 608, 657, 657, 657, 676]}, "dispersion_cm-1": {"(ζ, 0, 0)": {"ζ = 0": [0, 0, 0, 139, 139, 147, 181, 181, 181, 197, 197, 197, 209, 209, 209, 240, 240, 260, 275, 275, 279, 331, 331, 332, 345, 345, 355, 364, 364, 408, 408, 409, 425, 425, 440, 479, 497, 497, 497, 519, 552, 552, 556, 560, 560, 562, 569, 569, 578, 578, 578, 595, 595, 608, 608, 608, 633, 635, 635, 658], "ζ = 1/2*": [78, 89, 136, 149, 150, 165, 174, 180, 182, 187, 193, 203, 207, 208, 227, 230, 266, 270, 278, 299, 307, 308, 313, 317, 331, 337, 342, 370, 374, 377, 380, 403, 407, 421, 431, 488, 505, 508, 513, 527, 539, 540, 543, 552, 552, 558, 567, 569, 570, 574, 575, 587, 592, 595, 603, 606, 650, 655, 658, 666], "ζ = 1": [139, 139, 139, 142, 142, 142, 191, 191, 191, 208, 208, 208, 211, 211, 211, 230, 230, 230, 297, 297, 297, 324, 324, 324, 330, 330, 330, 358, 358, 358, 383, 383, 383, 435, 435, 504, 514, 514, 514, 525, 525, 525, 550, 550, 550, 555, 555, 555, 564, 572, 572, 586, 586, 586, 608, 608, 657, 657, 657, 676]}, "(ζ, ζ, 0)": {"ζ = 0": [0, 0, 0, 139, 139, 147, 181, 181, 181, 197, 197, 197, 209, 209, 209, 240, 240, 260, 275, 275, 279, 331, 331, 332, 345, 345, 355, 364, 364, 408, 408, 409, 425, 425, 440, 479, 497, 497, 497, 519, 552, 552, 556, 560, 560, 562, 569, 569, 578, 578, 578, 595, 595, 608, 608, 608, 633, 635, 635, 658], "ζ = 1/4*": [60, 72, 115, 140, 143, 160, 175, 179, 184, 184, 191, 195, 202, 215, 222, 249, 257, 274, 277, 288, 295, 320, 320, 327, 329, 332, 347, 372, 376, 395, 404, 405, 409, 416, 428, 480, 500, 503, 504, 522, 542, 549, 556, 557, 559, 562, 567, 571, 572, 575, 579, 588, 597, 598, 601, 604, 643, 649, 654, 662], "ζ = 1/2": [99, 109, 143, 150, 154, 162, 163, 169, 186, 187, 198, 199, 220, 225, 236, 272, 275, 275, 277, 278, 287, 305, 309, 313, 328, 334, 349, 375, 383, 383, 387, 395, 403, 407, 426, 477, 502, 510, 511, 527, 534, 546, 546, 550, 556, 560, 569, 571, 572, 573, 578, 583, 592, 599, 599, 602, 652, 657, 668, 668]}, "(ζ, ζ, ζ)": {"ζ = 0": [0, 0, 0, 139, 139, 147, 181, 181, 181, 197, 197, 197, 209, 209, 209, 240, 240, 260, 275, 275, 279, 331, 331, 332, 345, 345, 355, 364, 364, 408, 408, 409, 425, 425, 440, 479, 497, 497, 497, 519, 552, 552, 556, 560, 560, 562, 569, 569, 578, 578, 578, 595, 595, 608, 608, 608, 633, 635, 635, 658], "ζ = 1/2*": [130, 130, 130, 151, 155, 164, 164, 164, 193, 193, 193, 228, 228, 228, 229, 281, 281, 281, 282, 289, 289, 289, 298, 314, 343, 343, 343, 365, 377, 378, 378, 378, 416, 416, 416, 457, 503, 503, 503, 534, 541, 552, 553, 553, 553, 562, 562, 562, 575, 575, 575, 593, 596, 600, 600, 600, 657, 665, 665, 665], "ζ = 1": [139, 139, 139, 142, 142, 142, 191, 191, 191, 208, 208, 208, 211, 211, 211, 230, 230, 230, 297, 297, 297, 324, 324, 324, 330, 330, 330, 358, 358, 358, 383, 383, 383, 435, 435, 504, 514, 514, 514, 525, 525, 525, 550, 550, 550, 555, 555, 555, 564, 572, 572, 586, 586, 586, 608, 608, 657, 657, 657, 676]}}, "density_of_states": {"bin_width_cm-1": 40, "percent_of_modes": [0, 1, 2, 5, 10, 7, 5, 8, 7, 8, 5, 1, 6, 11, 15, 3, 7]}, "mean_frequency_cm-1": 394, "mean_frequency_by_element_cm-1": {"La": 146, "Co": 270, "Cr": 324, "O": 468}, "debye_temperature_of_the_mean_frequency_K": 755, "widest_gap_cm-1": 24, "branch_groups": [{"branches": 35, "range_cm-1": [0, 440], "kinetic_energy_percent": {"O": 39, "Cr": 30, "Co": 23}}, {"branches": 21, "range_cm-1": [457, 609], "kinetic_energy_percent": {"O": 90}}, {"branches": 4, "range_cm-1": [633, 676], "kinetic_energy_percent": {"O": 90}}], "zero_point_energy_meV_per_atom": 73.2, "vibrational_free_energy_meV_per_atom": {"50 K": 73, "100 K": 72, "200 K": 66, "298 K": 53, "600 K": -20, "1000 K": -173}, "vibrational_entropy_J_per_K_mol_atoms": {"50 K": 0.5, "100 K": 2.7, "200 K": 9.3, "298 K": 15.7, "600 K": 30.4, "1000 K": 42.5}, "isochoric_heat_capacity_J_per_K_mol_atoms": {"50 K": 1.4, "100 K": 5.7, "200 K": 13.7, "298 K": 18.3, "600 K": 22.9, "1000 K": 24.2}, "isochoric_specific_heat_at_298_K_J_per_g_K": 0.511, "mean_on_site_force_constant_N_per_m": {"La": 201, "Co": 317, "Cr": 364, "O": 228}, "rms_displacement_along_one_axis_at_298_K_Å": {"La": 0.059, "Co": 0.058, "Cr": 0.052, "O": 0.07}, "rms_displacement_along_one_axis_at_0_K_Å": {"La": 0.03, "Co": 0.036, "Cr": 0.034, "O": 0.052}}, "structure": {"cell": {"a": 7.349}, "sites": [["La", "2a", 0, 0, 0], ["Co", "6b", 0, 0.5, 0.5], ["Cr", "8c", 0.25, 0.25, 0.25], ["O", "24g", 0, 0.1746, 0.312]], "relaxed_in": "r²SCAN+U (U = 2.3 eV on Co and 1 eV on Cr)", "starting_structure": "a calculated one from the Alexandria database"}, "ground_state": {"method": "r²SCAN+U", "program": "dft", "energy_above_hull_meV_per_atom": 62, "magnetic_order": "antiferromagnetic"}, "notes_on_the_results": {"notes": ["The zone's boundary is listed only where a wave doubles the cell. The softest mode there has 46% of its kinetic energy on La, 28% on O and 18% on Cr, and moves the atoms mostly across the wavevector. La moves furthest.", "The forces are those of its calculated antiferromagnetic order at 0 K."]}, "run_times": {"this_property": ["r²SCAN+U single point, 49 runs (spin-polarised): from 28 s (40 atoms, 108 k-points) to 23 min (80 atoms, 54 k-points) on 16 vCPUs (AMD EPYC), summing to 9.4 h.", "PBEsol+U single point, 2 runs (40 atoms, 3×3×3 k-mesh, spin-polarised): 17 to 20 s each on 4 vCPUs (AMD EPYC).", "PBEsol+U single point (40 atoms, 5×5×5 k-mesh, spin-polarised): 21 s on 16 vCPUs (AMD EPYC).", "PBEsol+U search for the lowest filling of the orbitals (40 atoms, 2×2×2 k-mesh, spin-polarised, light settings): 3.1 min on 4 vCPUs (AMD EPYC).", "PBEsol+U relaxation (40 atoms, 3×3×3 k-mesh, spin-polarised, 5 steps): 16 s on 16 vCPUs (AMD EPYC).", "PBEsol+U single point with band energies, 2 runs (40 atoms, 5×5×5 k-mesh, spin-polarised): 21 s (bands at 6 k-points) and 31 s (bands at 16 k-points) on 16 vCPUs (AMD EPYC).", "PBEsol+U DFPT permittivity and Born charges with their ground state (40 atoms, 54 k-points, 96-point k-mesh for the field's response in a reduced basis, spin-polarised): 8.6 min on 32 vCPUs (AMD EPYC).", "phonopy, phonon spectrum and thermal properties from given force constants (20 atoms): 4 s on 4 vCPUs (AMD EPYC).", "phonopy, phonon density of states from given force constants (20 atoms): 2 s on 4 vCPUs (AMD EPYC).", "phonopy, phonon dispersion from given force constants (20 atoms): 2 s on 4 vCPUs (AMD EPYC).", "Together these used 156 vCPU-hours."]}}